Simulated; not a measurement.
{"material": "Ag(001) on Sn-ended CaSnO₃(010) (orthorhombic perovskite structure)", "family": "metal films on oxides and halides", "design": {"metal": "Ag(001)", "substrate": "CaSnO3(010):Sn"}, "interface": "Ag(001) on Sn-ended CaSnO₃(010) (orthorhombic perovskite structure)", "metal_structure": "fcc", "model": "A clean film on a clean face, at 0 K. It is strained to a common cell with at least six of its atoms to a layer, and never to a smaller one or a multiple of that, even where the two lattices match, so it usually meets the face at many different sites. The work of adhesion is the work to part them, or twice the metal's surface energy if that is less. The contact angle follows from it by the Young–Dupré equation.", "method": "r²SCAN+rVV10 with PAW at 450 eV, in the DFT code. The learned potential PET-MAD searched for the face's reconstruction and the film's placing, and DFT relaxed the lowest that it found, with the ceramic's lower half held and the film's outer layers rigid. There is no dipole correction. Each material's crystal and surface energy, and an insulator's band edges, were calculated once beforehand, and aren't among this design's timed runs.", "check_against_measurements": {"summary": "The work of adhesion was compared with published wetting, mostly read at second hand (Harding 1970, Ogino 1973, Li 1992, Gladkikh 2015, and others). Nearly all is of liquid drops, whose works were divided by 0.78, the median ratio of the liquids' measured tensions to the calculated surface energies. On 46 pairs, changes were 0.73 J/m² off, against 0.84 for predicting none, but changes of substrate alone were no better than predicting none, and Fe, Co and Ni on silica came out about 1 J/m² too low. So the least change is supported only for a change of metal. A single contact angle, fitted to all pairs, does better, at 0.60. Pairs that reacted in the laboratory were left out, though some are allowed here, such as Ti on MgO. The angle was not scored, and the height and the barrier are unchecked. Three pairs that were found later, on Y₂O₃ and BaTiO₃, were missed by 0.4 to 0.6 J/m², and leave those figures nearly as they are. Only 16 of the listed crystals were compared, so the rest are unchecked, as are films of Sb, Bi and compounds.", "properties": {"work of adhesion": {"bar": "missed, with an error in a change of 0.73 J/m² where at most 0.45 was allowed, and 73% of signs right where 80% were needed", "least_change_taken_as_resolved": "0.8 J/m²"}}, "failed": {"a work of adhesion's change between two substrates": "an error in a change of 0.68 J/m², against a bar of 0.45 and 0.60 for predicting no change"}}, "warnings": ["This face's ending names its highest atoms, or an ionic crystal's highest cation, which needn't make up its whole outer plane."], "work_of_adhesion_J_per_m2": 1.22, "work_to_part_J_per_m2": 1.22, "work_to_part_before_sides_relax_J_per_m2": 1.39, "work_to_part_by_PET_MAD_J_per_m2": 0.81, "given_back_as_sides_relax_J_per_m2": {"film": 0.03, "ceramic": 0.14}, "contact_angle_degrees": 93, "metal_surface_energy_J_per_m2": 1.29, "ceramic_surface_energy_mean_of_both_faces_J_per_m2": 1.57, "first_layer_above_highest_ceramic_atom_angstrom": 1.96, "first_layer_to_nearest_ceramic_atom": {"Ag–Ca": {"least_angstrom": 4.35, "mean_angstrom": 4.8, "film_atoms": 15, "film_atoms_near_the_least": 6, "near_means_within_angstrom": 0.35}, "Ag–O": {"least_angstrom": 2.29, "mean_angstrom": 2.66, "film_atoms": 15, "film_atoms_near_the_least": 9, "near_means_within_angstrom": 0.35}, "Ag–Sn": {"least_angstrom": 2.77, "mean_angstrom": 3.03, "film_atoms": 15, "film_atoms_near_the_least": 11, "near_means_within_angstrom": 0.35}}, "in_the_top_angstrom_of_a_cell_of_the_bare_face": "4 O and 2 Sn", "area_angstrom2": 124.7, "film_principal_strains": [0.0515, -0.048], "angle_as_laid_between_film_shortest_in_plane_bond_and_face_shortest_repeat_degrees": 14.5, "k_mesh": [3, 3, 1], "electron_barrier_with_HSE06_edges_eV": 1.32, "ceramic_HSE06_gap_on_its_mesh_eV": 4.28, "barrier_range_over_the_middle_atoms_eV": 0.13, "barrier_definition": "The bulk's HSE06 conduction edge, lined up on the electrostatic potential at the slab's middle atoms, less the slab's r²SCAN+rVV10 Fermi level. The range is the span of those atoms' line-ups. That span is between single sites of a thin, relaxed slab, and isn't the mean's error. In 173 test designs the innermost atoms alone moved the mean by at most about 0.25 eV.", "bulk_HSE06_and_r2SCAN_edges_seconds_on_16_CPUs": 194, "crystals": ["CaSnO₃ is indexed in Pnma, with a = 5.670 Å, b = 7.870 Å, c = 5.498 Å, as DFT relaxed it. It started from the Crystallography Open Database's entry 9015404, which PET-MAD relaxed first."], "structure_relaxed_by_PET_MAD": {"cell_angstrom": [[0.0, 11.341, 0.0], [-10.995, -5.67, 0.0], [0.0, 0.0, 33.59]], "elements": ["Ca", "Ca", "Ca", "Ca", "Ca", "Ca", "Ca", "Ca", "O", "O", "O", "O", "O", "O", "O", "O", "O", "O", "O", "O", "O", "O", "O", "O", "Sn", "Sn", "Sn", "Sn", "Sn", "Sn", "Sn", "Sn", "O", "O", "O", "O", "O", "O", "O", "O", "Ca", "Ca", "Ca", "Ca", "Ca", "Ca", "Ca", "Ca", "O", "O", "O", "O", "O", "O", "O", "O", "O", "O", "O", "O", "O", "O", "O", "O", "Sn", "Sn", "Sn", "Sn", "Sn", "Sn", "Sn", "Sn", "O", "O", "O", "O", "O", "O", "O", "O", "Ca", "Ca", "Ca", "Ca", "Ca", "Ca", "Ca", "Ca", "O", "O", "O", "O", "O", "O", "O", "O", "O", "O", "O", "O", "O", "O", "O", "O", "Sn", "Sn", "Sn", "Sn", "Sn", "Sn", "Sn", "Sn", "O", "O", "O", "O", "O", "O", "O", "O", "Ca", "Ca", "Ca", "Ca", "Ca", "Ca", "Ca", "Ca", "O", "O", "O", "O", "O", "O", "O", "O", "O", "O", "O", "O", "O", "O", "O", "O", "Sn", "Sn", "Sn", "Sn", "Sn", "Sn", "Sn", "Sn", "O", "O", "O", "O", "O", "O", "O", "O", "Ag", "Ag", "Ag", "Ag", "Ag", "Ag", "Ag", "Ag", "Ag", "Ag", "Ag", "Ag", "Ag", "Ag", "Ag", "Ag", "Ag", "Ag", "Ag", "Ag", "Ag", "Ag", "Ag", "Ag", "Ag", "Ag", "Ag", "Ag", "Ag", "Ag", "Ag", "Ag", "Ag", "Ag", "Ag", "Ag", "Ag", "Ag", "Ag", "Ag", "Ag", "Ag", "Ag", "Ag", "Ag", "Ag", "Ag", "Ag", "Ag", "Ag", "Ag", "Ag", "Ag", "Ag", "Ag", "Ag", "Ag", "Ag", "Ag", "Ag"], "positions_angstrom": [[-2.626, 0.36, 5.681], [-2.626, 6.03, 5.681], [-8.124, 6.03, 5.681], [-8.124, 0.36, 5.681], [-5.625, 3.195, 5.681], [-5.625, -2.476, 5.681], [-0.128, 3.195, 5.681], [-0.128, 8.865, 5.681], [-2.274, 2.606, 5.5], [-2.274, 8.276, 5.5], [-7.772, -3.065, 5.5], [-7.772, 2.606, 5.5], [-0.48, 5.441, 5.5], [-0.48, -0.229, 5.5], [-5.977, -0.229, 5.5], [-5.977, 5.441, 5.5], [-3.784, 4.588, 7.066], [-3.784, -1.082, 7.066], [-9.282, -1.082, 7.066], [-9.282, 4.588, 7.066], [-4.467, 1.754, 7.066], [-4.467, 7.424, 7.066], [-9.965, -3.917, 7.066], [-9.965, 1.754, 7.066], [-2.768, 2.85, 7.451], [-2.768, 8.521, 7.451], [-8.265, -2.82, 7.451], [-8.265, 2.85, 7.451], [-5.483, 0.015, 7.451], [-5.483, 5.686, 7.451], [-10.981, -5.655, 7.451], [-10.981, 0.015, 7.451], [-1.702, 1.109, 7.883], [-1.702, 6.779, 7.883], [-7.2, 6.779, 7.883], [-7.2, 1.109, 7.883], [-1.052, 3.944, 7.883], [-1.052, 9.614, 7.883], [-6.549, -1.726, 7.883], [-6.549, 3.944, 7.883], [-2.675, 5.36, 9.44], [-2.675, -0.31, 9.44], [-8.173, -0.31, 9.44], [-8.173, 5.36, 9.44], [-0.076, 2.525, 9.439], [-0.076, 8.195, 9.439], [-5.574, 8.195, 9.439], [-5.574, 2.525, 9.439], [-3.317, 3.057, 9.436], [-3.317, 8.728, 9.436], [-8.814, -2.613, 9.436], [-8.814, 3.057, 9.436], [-4.932, 0.222, 9.436], [-4.932, 5.892, 9.436], [-10.43, 5.892, 9.436], [-10.43, 0.222, 9.436], [-1.081, 3.97, 10.986], [-1.081, 9.64, 10.986], [-6.579, -1.7, 10.986], [-6.579, 3.97, 10.986], [-1.669, 1.135, 10.986], [-1.669, 6.805, 10.986], [-7.166, 6.805, 10.986], [-7.166, 1.135, 10.986], [-5.497, -0.0, 11.4], [-5.497, 5.67, 11.4], [-10.994, 5.67, 11.4], [-10.994, -0.0, 11.4], [-2.751, 2.834, 11.4], [-2.751, 8.505, 11.4], [-8.248, -2.836, 11.4], [-8.248, 2.834, 11.4], [-4.414, 1.697, 11.836], [-4.414, 7.367, 11.836], [-9.912, -3.973, 11.836], [-9.912, 1.697, 11.836], [-3.832, 4.532, 11.836], [-3.832, -1.138, 11.836], [-9.33, -1.138, 11.836], [-9.33, 4.532, 11.836], [-2.82, 0.31, 13.36], [-2.83, 5.967, 13.365], [-8.318, 5.965, 13.37], [-8.32, 0.307, 13.366], [-5.422, 3.143, 13.366], [-5.429, -2.537, 13.364], [-10.918, -2.537, 13.369], [-10.913, 3.139, 13.367], [-2.182, 2.634, 13.39], [-2.177, 8.286, 13.384], [-7.685, -3.055, 13.393], [-7.68, 2.633, 13.388], [-0.571, 5.454, 13.387], [-0.565, -0.211, 13.393], [-6.065, -0.214, 13.382], [-6.055, 5.463, 13.398], [-3.816, 4.559, 14.977], [-3.821, -1.122, 14.934], [-9.322, -1.122, 14.945], [-9.33, 4.544, 14.953], [-4.413, 1.719, 14.937], [-4.427, 7.382, 14.955], [-9.92, -3.958, 14.965], [-9.912, 1.712, 14.948], [-2.748, 2.844, 15.363], [-2.749, 8.512, 15.342], [-8.253, -2.828, 15.363], [-8.244, 2.851, 15.359], [-5.484, 0.013, 15.341], [-5.496, 5.679, 15.38], [-0.001, 0.006, 15.366], [0.001, 5.678, 15.348], [-1.656, 1.164, 15.81], [-1.647, 6.834, 15.81], [-7.149, 6.834, 15.839], [-7.134, 1.168, 15.791], [-1.092, 3.993, 15.822], [-1.105, 9.664, 15.821], [-6.595, -1.664, 15.795], [-6.59, 4.001, 15.812], [-2.646, 5.37, 17.316], [-2.638, -0.29, 17.32], [-8.137, -0.28, 17.297], [-8.17, 5.384, 17.408], [-0.081, 2.533, 17.367], [-0.06, 8.227, 17.348], [-5.629, 8.206, 17.304], [-5.615, 2.553, 17.333], [-3.358, 3.051, 17.37], [-3.379, 8.726, 17.317], [-8.826, -2.596, 17.367], [-8.799, 3.027, 17.359], [-4.883, 0.233, 17.332], [-4.888, 5.891, 17.401], [-10.45, 5.864, 17.363], [-10.385, 0.214, 17.331], [-1.174, 4.06, 18.839], [-1.183, 9.698, 18.866], [-6.662, -1.609, 18.815], [-6.637, 4.038, 18.862], [-1.614, 1.2, 18.866], [-1.591, 6.871, 18.835], [-7.039, 6.922, 18.854], [-7.082, 1.191, 18.831], [-5.465, -0.04, 19.258], [-5.458, 5.646, 19.358], [-10.985, 5.646, 19.345], [-10.956, -0.027, 19.26], [-2.791, 2.792, 19.311], [-2.786, 8.468, 19.225], [-8.264, -2.841, 19.33], [-8.263, 2.799, 19.33], [-4.469, 1.685, 19.847], [-4.313, 7.324, 19.93], [-9.968, -3.924, 19.688], [-10.013, 1.751, 19.739], [-3.825, 4.466, 19.942], [-3.827, -1.163, 19.778], [-9.292, -1.095, 19.887], [-9.255, 4.604, 19.66], [-10.51, 10.334, 21.952], [-9.721, 7.677, 21.955], [-8.89, 5.03, 21.891], [-8.178, 13.722, 22.055], [-13.357, 9.64, 21.934], [-12.622, 7.0, 21.877], [-11.92, 4.369, 21.88], [-11.176, 13.046, 21.836], [-16.417, 8.864, 21.672], [-15.582, 6.242, 21.979], [-14.915, 3.585, 21.944], [-14.088, 0.938, 21.857], [-7.499, 11.087, 21.778], [-17.828, 2.758, 21.908], [-17.102, 0.144, 22.072], [-9.364, 12.044, 23.971], [-8.624, 9.413, 23.954], [-7.937, 6.754, 24.002], [-7.136, 4.109, 24.014], [-12.287, 11.345, 23.927], [-11.562, 8.671, 23.98], [-10.818, 6.009, 23.96], [-10.102, 3.363, 23.959], [-15.207, 10.558, 23.957], [-14.481, 7.931, 23.947], [-13.753, 5.275, 23.966], [-13.004, 2.633, 23.91], [-17.37, 7.149, 23.965], [-16.718, 4.508, 23.942], [-15.92, 1.885, 23.986], [-10.452, 10.363, 26.053], [-9.719, 7.717, 26.053], [-8.986, 5.071, 26.053], [-8.253, 13.766, 26.053], [-13.384, 9.607, 26.053], [-12.651, 6.961, 26.053], [-11.918, 4.315, 26.053], [-11.185, 13.01, 26.053], [-16.316, 8.851, 26.053], [-15.583, 6.205, 26.053], [-14.85, 3.559, 26.053], [-14.117, 0.913, 26.053], [-7.52, 11.12, 26.053], [-17.782, 2.803, 26.053], [-17.049, 0.157, 26.053], [-9.352, 12.065, 28.09], [-8.619, 9.418, 28.09], [-7.886, 6.772, 28.09], [-7.153, 4.126, 28.09], [-12.284, 11.308, 28.09], [-11.551, 8.662, 28.09], [-10.818, 6.016, 28.09], [-10.085, 3.37, 28.09], [-15.216, 10.552, 28.09], [-14.483, 7.906, 28.09], [-13.75, 5.26, 28.09], [-13.017, 2.614, 28.09], [-17.415, 7.15, 28.09], [-16.682, 4.504, 28.09], [-15.949, 1.858, 28.09]]}, "structure_relaxed_by_DFT": {"cell_angstrom": [[0.0, 11.341, 0.0], [-10.995, -5.67, 0.0], [0.0, 0.0, 33.59]], "elements": ["Ca", "Ca", "Ca", "Ca", "Ca", "Ca", "Ca", "Ca", "O", "O", "O", "O", "O", "O", "O", "O", "O", "O", "O", "O", "O", "O", "O", "O", "Sn", "Sn", "Sn", "Sn", "Sn", "Sn", "Sn", "Sn", "O", "O", "O", "O", "O", "O", "O", "O", "Ca", "Ca", "Ca", "Ca", "Ca", "Ca", "Ca", "Ca", "O", "O", "O", "O", "O", "O", "O", "O", "O", "O", "O", "O", "O", "O", "O", "O", "Sn", "Sn", "Sn", "Sn", "Sn", "Sn", "Sn", "Sn", "O", "O", "O", "O", "O", "O", "O", "O", "Ca", "Ca", "Ca", "Ca", "Ca", "Ca", "Ca", "Ca", "O", "O", "O", "O", "O", "O", "O", "O", "O", "O", "O", "O", "O", "O", "O", "O", "Sn", "Sn", "Sn", "Sn", "Sn", "Sn", "Sn", "Sn", "O", "O", "O", "O", "O", "O", "O", "O", "Ca", "Ca", "Ca", "Ca", "Ca", "Ca", "Ca", "Ca", "O", "O", "O", "O", "O", "O", "O", "O", "O", "O", "O", "O", "O", "O", "O", "O", "Sn", "Sn", "Sn", "Sn", "Sn", "Sn", "Sn", "Sn", "O", "O", "O", "O", "O", "O", "O", "O", "Ag", "Ag", "Ag", "Ag", "Ag", "Ag", "Ag", "Ag", "Ag", "Ag", "Ag", "Ag", "Ag", "Ag", "Ag", "Ag", "Ag", "Ag", "Ag", "Ag", "Ag", "Ag", "Ag", "Ag", "Ag", "Ag", "Ag", "Ag", "Ag", "Ag", "Ag", "Ag", "Ag", "Ag", "Ag", "Ag", "Ag", "Ag", "Ag", "Ag", "Ag", "Ag", "Ag", "Ag", "Ag", "Ag", "Ag", "Ag", "Ag", "Ag", "Ag", "Ag", "Ag", "Ag", "Ag", "Ag", "Ag", "Ag", "Ag", "Ag"], "positions_angstrom": [[-2.626, 0.36, 5.681], [-2.626, 6.03, 5.681], [-8.124, 6.03, 5.681], [-8.124, 0.36, 5.681], [-5.625, 3.195, 5.681], [-5.625, -2.476, 5.681], [-0.128, 3.195, 5.681], [-0.128, 8.865, 5.681], [-2.274, 2.606, 5.5], [-2.274, 8.276, 5.5], [-7.772, -3.065, 5.5], [-7.772, 2.606, 5.5], [-0.48, 5.441, 5.5], [-0.48, -0.229, 5.5], [-5.977, -0.229, 5.5], [-5.977, 5.441, 5.5], [-3.784, 4.588, 7.066], [-3.784, -1.082, 7.066], [-9.282, -1.082, 7.066], [-9.282, 4.588, 7.066], [-4.467, 1.754, 7.066], [-4.467, 7.424, 7.066], [-9.965, -3.917, 7.066], [-9.965, 1.754, 7.066], [-2.768, 2.85, 7.451], [-2.768, 8.521, 7.451], [-8.265, -2.82, 7.451], [-8.265, 2.85, 7.451], [-5.483, 0.015, 7.451], [-5.483, 5.686, 7.451], [-10.981, -5.655, 7.451], [-10.981, 0.015, 7.451], [-1.702, 1.109, 7.883], [-1.702, 6.779, 7.883], [-7.2, 6.779, 7.883], [-7.2, 1.109, 7.883], [-1.052, 3.944, 7.883], [-1.052, 9.614, 7.883], [-6.549, -1.726, 7.883], [-6.549, 3.944, 7.883], [-2.675, 5.36, 9.44], [-2.675, -0.31, 9.44], [-8.173, -0.31, 9.44], [-8.173, 5.36, 9.44], [-0.076, 2.525, 9.439], [-0.076, 8.195, 9.439], [-5.574, 8.195, 9.439], [-5.574, 2.525, 9.439], [-3.317, 3.057, 9.436], [-3.317, 8.728, 9.436], [-8.814, -2.613, 9.436], [-8.814, 3.057, 9.436], [-4.932, 0.222, 9.436], [-4.932, 5.892, 9.436], [-10.43, 5.892, 9.436], [-10.43, 0.222, 9.436], [-1.081, 3.97, 10.986], [-1.081, 9.64, 10.986], [-6.579, -1.7, 10.986], [-6.579, 3.97, 10.986], [-1.669, 1.135, 10.986], [-1.669, 6.805, 10.986], [-7.166, 6.805, 10.986], [-7.166, 1.135, 10.986], [-5.497, -0.0, 11.4], [-5.497, 5.67, 11.4], [-10.994, 5.67, 11.4], [-10.994, -0.0, 11.4], [-2.751, 2.834, 11.4], [-2.751, 8.505, 11.4], [-8.248, -2.836, 11.4], [-8.248, 2.834, 11.4], [-4.414, 1.697, 11.836], [-4.414, 7.367, 11.836], [-9.912, -3.973, 11.836], [-9.912, 1.697, 11.836], [-3.832, 4.532, 11.836], [-3.832, -1.138, 11.836], [-9.33, -1.138, 11.836], [-9.33, 4.532, 11.836], [-2.821, 0.314, 13.364], [-2.831, 5.971, 13.369], [-8.321, 5.972, 13.372], [-8.323, 0.309, 13.369], [-5.419, 3.145, 13.369], [-5.428, -2.53, 13.366], [-10.92, -2.535, 13.371], [-10.915, 3.145, 13.368], [-2.183, 2.627, 13.38], [-2.175, 8.279, 13.371], [-7.68, -3.059, 13.379], [-7.674, 2.623, 13.373], [-0.575, 5.447, 13.374], [-0.569, -0.214, 13.378], [-6.07, -0.216, 13.37], [-6.062, 5.455, 13.382], [-3.827, 4.538, 14.938], [-3.834, -1.137, 14.896], [-9.332, -1.138, 14.912], [-9.339, 4.528, 14.91], [-4.409, 1.705, 14.911], [-4.419, 7.365, 14.915], [-9.909, -3.976, 14.924], [-9.907, 1.696, 14.909], [-2.751, 2.838, 15.356], [-2.754, 8.506, 15.328], [-8.255, -2.835, 15.347], [-8.247, 2.844, 15.339], [-5.487, 0.007, 15.33], [-5.495, 5.671, 15.358], [0.002, 0.001, 15.35], [0.001, 5.673, 15.334], [-1.662, 1.149, 15.778], [-1.655, 6.821, 15.785], [-7.153, 6.82, 15.807], [-7.146, 1.152, 15.767], [-1.092, 3.982, 15.799], [-1.103, 9.652, 15.785], [-6.591, -1.681, 15.769], [-6.586, 3.986, 15.782], [-2.635, 5.353, 17.316], [-2.638, -0.299, 17.31], [-8.14, -0.301, 17.292], [-8.17, 5.379, 17.391], [-0.091, 2.522, 17.365], [-0.077, 8.214, 17.331], [-5.629, 8.194, 17.301], [-5.609, 2.542, 17.324], [-3.349, 3.05, 17.348], [-3.379, 8.728, 17.282], [-8.828, -2.606, 17.33], [-8.819, 3.037, 17.311], [-4.888, 0.233, 17.3], [-4.884, 5.886, 17.348], [-10.449, 5.86, 17.33], [-10.388, 0.217, 17.301], [-1.16, 4.059, 18.82], [-1.18, 9.689, 18.82], [-6.651, -1.62, 18.783], [-6.634, 4.029, 18.825], [-1.62, 1.196, 18.813], [-1.604, 6.868, 18.81], [-7.052, 6.903, 18.822], [-7.104, 1.185, 18.798], [-5.476, -0.038, 19.225], [-5.45, 5.642, 19.299], [-10.993, 5.638, 19.314], [-10.952, -0.024, 19.234], [-2.787, 2.788, 19.303], [-2.79, 8.474, 19.195], [-8.265, -2.852, 19.294], [-8.278, 2.801, 19.27], [-4.516, 1.728, 19.782], [-4.37, 7.369, 19.84], [-9.99, -3.911, 19.644], [-10.029, 1.773, 19.696], [-3.805, 4.511, 19.879], [-3.8, -1.119, 19.712], [-9.256, -1.072, 19.815], [-9.244, 4.611, 19.629], [-10.478, 10.359, 21.905], [-9.688, 7.713, 21.906], [-8.912, 5.04, 21.856], [-8.215, 13.72, 22.004], [-13.329, 9.644, 21.868], [-12.603, 7.007, 21.787], [-11.927, 4.367, 21.814], [-11.216, 13.04, 21.78], [-16.439, 8.876, 21.619], [-15.565, 6.251, 21.918], [-14.882, 3.592, 21.882], [-14.119, 0.922, 21.778], [-7.473, 11.104, 21.684], [-17.8, 2.781, 21.836], [-17.117, 0.161, 21.997], [-9.366, 12.056, 23.897], [-8.596, 9.435, 23.861], [-7.927, 6.776, 23.911], [-7.138, 4.116, 23.914], [-12.29, 11.345, 23.844], [-11.556, 8.672, 23.888], [-10.818, 6.013, 23.859], [-10.115, 3.37, 23.878], [-15.221, 10.55, 23.858], [-14.469, 7.935, 23.852], [-13.736, 5.282, 23.883], [-13.017, 2.629, 23.816], [-17.376, 7.15, 23.868], [-16.71, 4.512, 23.849], [-15.917, 1.877, 23.894], [-10.451, 10.371, 25.911], [-9.718, 7.725, 25.911], [-8.985, 5.079, 25.911], [-8.252, 13.773, 25.911], [-13.383, 9.615, 25.911], [-12.65, 6.969, 25.911], [-11.917, 4.323, 25.911], [-11.184, 13.017, 25.911], [-16.315, 8.859, 25.911], [-15.582, 6.213, 25.911], [-14.849, 3.567, 25.911], [-14.116, 0.921, 25.911], [-7.519, 11.127, 25.911], [-17.781, 2.811, 25.911], [-17.048, 0.165, 25.911], [-9.352, 12.072, 27.949], [-8.619, 9.426, 27.949], [-7.886, 6.78, 27.949], [-7.153, 4.134, 27.949], [-12.284, 11.316, 27.949], [-11.551, 8.67, 27.949], [-10.818, 6.024, 27.949], [-10.085, 3.378, 27.949], [-15.216, 10.56, 27.949], [-14.483, 7.914, 27.949], [-13.75, 5.268, 27.949], [-13.017, 2.622, 27.949], [-17.415, 7.158, 27.949], [-16.682, 4.512, 27.949], [-15.949, 1.866, 27.949]]}, "notes_on_the_results": {"warnings": ["The ceramic's top, from which the height is taken, is at its highest O, and 0.21 Å above the bare face's. Of the atoms in its outer 1 Å, 4 of 16 O have risen by 0.11 to 0.21 Å and 7 of 16 O have sunk by 0.10 to 0.14 Å. The rest have kept their heights within 0.1 Å."]}, "run_times": ["search of a film's placings with PET-MAD (220 atoms): 89 s on 16 vCPUs (AMD EPYC).", "r²SCAN+rVV10 relaxation of a slab (220 atoms): 756 s on 60 vCPUs (Intel Xeon).", "r²SCAN+rVV10 relaxation of a slab, 4 runs (60 to 160 atoms): 114 to 742 s each on 16 vCPUs (AMD EPYC, Intel Xeon).", "r²SCAN+rVV10 levels of a slab (220 atoms): 267 s on 60 vCPUs (Intel Xeon)."]}